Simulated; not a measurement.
{"formula": "RhCu2Au", "space_group": "P4/mmm", "property": "magnetic ground state among collinear orders", "method": {"name": "r²SCAN", "program": "dft", "known_error": "On metals with no moment on V to Ni or in an f shell in our tests, it told rightly whether a magnet has a net moment or is an antiferromagnet in 4 of 7, gave moments to 7 of 18 that have no magnetic order, and made weak magnets' moments several times too large. Its competing phases and elements may have used any of our builds. Put on one zero, their energies agreed within 0.13 meV per atom in nine of ten, but about one magnetic run in fifty ended in another state."}, "notes": ["The moments are spins alone, and a site's is that within a sphere whose radius is about 0.4 of its atom's shortest bond.", "The values with spin–orbit coupling rest on a further run, with no atom moved and the spins started along c. All the others leave it out.", "The magnetic orders were compared without spin–orbit coupling, which is strong on Rh, and can change which is lowest.", "r²SCAN can give a metal moments that are too large, or that the real one lacks, and can choose the wrong order."], "caution": "Some of these results are doubtful; see the notes after them.", "structure": {"cell": {"a": 2.766, "c": 7.144}, "sites": [["Rh", "1a", 0, 0, 0], ["Cu", "2h", 0.5, 0.5, 0.238], ["Au", "1b", 0, 0, 0.5]], "relaxed_in": "r²SCAN", "starting_structure": "a calculated one from the Alexandria database"}, "values": {"magnetic_order": "antiferromagnetic", "kind_of_order_is_decided_in_this_method": false, "net_moment_μB_per_formula_unit": 0.0, "site_moments_μB": {"Rh": [0.64, -0.64], "Cu": [0.06, -0.06]}, "with_spin_orbit": {"sizes_of_spin_moments_μB": {"Rh": 0.59}}, "without_it_on_the_same_k_points": {"sizes_of_spin_moments_μB": {"Rh": 0.61}}, "list_of_orders": [{"order": "spins opposed in none of the Rh–Rh pairs at 2.77 Å and half at 7.14 Å", "energy_meV_per_magnetic_atom": -1.4}, {"order": "the ground state's order (spins opposed in none of the Rh–Rh pairs at 2.77 Å and all at 7.14 Å)", "energy_meV_per_magnetic_atom": -0.8}, {"order": "parallel spins", "energy_meV_per_magnetic_atom": 0}, {"order": "spins opposed in 1/4 of the Rh–Rh pairs at 2.77 Å and none at 7.14 Å (0.5 μB on Rh)", "energy_meV_per_magnetic_atom": 18.6}]}, "ground_state": {"method": "r²SCAN", "program": "dft", "energy_above_hull_meV_per_atom": 74}, "notes_on_the_results": {"notes": ["By their coarse meshes of k-points, the list's energies can be several meV off.", "The magnetic order is undecided, since the lowest states are too close to rank with confidence. One of them has a net moment of 0.7 μB per formula unit, and the values are for another. Spins are parallel out to 6.19 Å, and opposed in all of the Rh–Rh pairs at 7.14 Å and in all at 7.66 Å. The spins form alternating (001) layers, 7.1 Å apart.", "This is the lowest state found from 11 collinear starts. The list's distances and energies, per Rh, are from rougher runs with fewer k-points, on the structure relaxed from parallel spins. With the full k-points, and relaxed only where that promised a gain, this state lies 0.8 meV per Rh below parallel spins. Relaxing this order promised next to no gain, so its structure is the one to which the parallel start relaxed. The order that is lowest in the list ends 1.1 meV per Rh above this one. The list leaves out further states, from +22 up."]}}